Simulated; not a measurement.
{"subject": "Diffusion of H as an interstitial, at charge +1, along the (110) twin boundary of HfO2 (monoclinic)", "series": ["Interstitials diffusing along the (110) twin boundary of HfO2 (monoclinic), in which the moving element or its charge changes", "Diffusion of H as an interstitial, at charge +1, along grain boundaries of HfO2 (monoclinic), in which the boundary changes"], "method": "Plane-wave PAW r²SCAN, at a cutoff of 540 eV, with no spin–orbit coupling, zero-point energy, tunnelling or entropy. The periodic cell has 324 sites and one defect, 9.5 Å from its images. Its size is fixed, as are the atoms at its second boundary, 16.4 Å away. The perfect crystal's cell has 240 sites, and meshes that are about as dense. A learned potential proposed the defect's forms and the hops between them, some of several atoms at once, within about 4.5 Å of the boundary. An optimiser of ours then relaxed on r²SCAN's forces the forms that might be lowest, and the forms and saddles of the lowest routes, aiming at 0.03 eV/Å, on 2 k-points and with a Gaussian smearing of 0.01 eV. Those runs had no spin. Hops in which atoms pass from site to site in a ring round the cell were left out. Each relaxed hop was traced from end to end, in steps that move no atom by more than about 0.7 Å, so a short one may have no points but its ends and its top. No frequencies were calculated. Each energy is a single point on 2 k-points, with a search for lower electronic states, extrapolated from a smearing of 0.01 eV. In the hybrids that search is the program's lighter one. The other methods are such single points on r²SCAN's deciding structures, on 2 k-points, scaled to their own volume of HfO2: HSE06 (510 eV, lengths × 1), DD-PBE0 (510 eV, lengths × 1.001) and PBEsol (510 eV, lengths × 0.9974). Lengths, charges and moments are r²SCAN's. DD-PBE0 is a dielectric-dependent hybrid, whose share of exact exchange, 0.22, is one over r²SCAN's electronic permittivity of the host. The cell's charge is fixed, on a uniform background, with no correction for its images. Levels are means over the k-points, counted from the perfect crystal's valence edge. One with little share near the defect is the host's. The cell's charge bends the bands, and so shifts them by tenths of an eV or more. A route is a chain of hops that carries H on without end, at least partly along the named direction, and its migration barrier is its highest point over that defect's lowest form. Each migration barrier counts from the lowest state in its own cell, so where the boundary binds the mover it can have a higher one than the crystal and still carry more.", "known_errors": "In random cases with a gap, a second search, twice as hard and on another potential, changed the easiest direction's value by 0.14 eV on average (10% of the mean value), and by over 0.1 eV in 2 of 12, and the other direction's by 0.05 eV on average (3% of the mean value), and by over 0.1 eV in 1 of 10. In tests, mostly of metals' grain boundaries, a new search in a cell of about twice the area changed the easiest direction's value by 0.15 eV on average (8% of the mean value), and by over 0.1 eV in 7 of 12, and the other direction's by 0.13 eV on average (6% of the mean value), and by over 0.1 eV in 3 of 11. One ordered boundary or interface at 0 K isn't a real one, which is more disordered and has many routes.", "lab_check": "This sort missed its lab check, of migration barriers in oxides. The mean error of r²SCAN was 2.69 eV for 6 measured activation energies, none in HfO₂ (75% of their size, with all of ours too low). Differences between movers in one oxide were off by 2.33 eV, or 166% of their measured size. A measured one can include the cost of forming the defect, which a migration barrier doesn't.", "clean_boundary": {"method": "r²SCAN", "crystal": "monoclinic", "disorientation_deg": 91.54, "energy_J_m2": 0.547, "excess_volume_A": 0.09, "roomiest_hole_radius_A": 2.13, "roomiest_hole_radius_in_the_bulk_A": 2.03, "repeat_in_coincidence_cells": 1, "found_by": "A search of 1,166 trials on interatomic potentials, ranked by the learned PET-MAD, varied the grains' slide, the boundary's number of atoms and its repeat, at the crystal's composition. r²SCAN relaxed the lowest candidates, and this is the lowest of those that ended soundly, or the simplest that ties with it. A candidate whose thin grains transformed to their middles fell lower, so this form is metastable in this cell."}, "gap_of_the_perfect_crystal_eV": {"r²SCAN": 4.59, "HSE06": 5.68, "DD-PBE0": 6.15, "PBEsol": 4.0}, "in_the_perfect_crystal": [{"defect": "H as an interstitial", "searched": {"PET-MAD": {"starts": 88, "forms": 6, "paths": 72}, "r²SCAN": {"forms": 5, "paths": 2}}, "forms": [{"form": "A", "H": {"neighbours_A": {"O": [0.98]}, "next_atom_beyond_those_A": 1.94, "Voronoi_volume_A3": 8.5, "Bader_charge_e": 0.59}, "levels": {"r²SCAN": {"highest_filled": {"eV": 0.03, "share_near_the_defect": 0.03}, "lowest_empty": {"eV": 4.73, "share_near_the_defect": 0.13}}, "HSE06": {"highest_filled": {"eV": 0.04, "share_near_the_defect": 0.03}, "lowest_empty": {"eV": 5.85, "share_near_the_defect": 0.13}}}, "over_the_lowest_form_eV": {"r²SCAN": 0.0}}, {"form": "B", "H": {"neighbours_A": {"O": [0.97]}, "next_atom_beyond_those_A": 2.08, "Voronoi_volume_A3": 8.5, "Bader_charge_e": 0.59}, "levels": {"r²SCAN": {"highest_filled": {"eV": 0.03, "share_near_the_defect": 0.03}, "lowest_empty": {"eV": 4.74, "share_near_the_defect": 0.09}}}, "over_the_lowest_form_eV": {"r²SCAN": 0.07}}], "main_hops": [{"hop": 1, "between_forms": ["A", "B"], "atoms_that_move_A": [["H", 2.07]], "H_at_the_top": {"neighbours_A": {"O": [1.19, 1.25]}, "next_atom_beyond_those_A": 2.12, "Voronoi_volume_A3": 7.7, "Bader_charge_e": 0.59}, "levels": {"r²SCAN": {"highest_filled": {"eV": 0.03, "share_near_the_defect": 0.05}, "lowest_empty": {"eV": 4.74, "share_near_the_defect": 0.13}}}, "top_over_its_two_ends_eV": {"r²SCAN": [0.41, 0.35]}, "top_over_the_lowest_form_eV": {"r²SCAN": 0.41}}, {"hop": 2, "between_forms": ["A", "B"], "atoms_that_move_A": [["H", 2.32]], "H_at_the_top": {"neighbours_A": {"O": [0.98]}, "next_atom_beyond_those_A": 1.95, "Voronoi_volume_A3": 7.6, "Bader_charge_e": 0.6}, "levels": {"r²SCAN": {"highest_filled": {"eV": 0.03, "share_near_the_defect": 0.05}, "lowest_empty": {"eV": 4.73, "share_near_the_defect": 0.18}}, "HSE06": {"highest_filled": {"eV": 0.04, "share_near_the_defect": 0.05}, "lowest_empty": {"eV": 5.85, "share_near_the_defect": 0.18}}}, "top_over_its_two_ends_eV": {"r²SCAN": [0.53, 0.46]}, "top_over_the_lowest_form_eV": {"r²SCAN": 0.53}}], "lowest_route_in_any_direction": {"hops_in_a_repeat": 4, "repeat_A": 5.29, "highest_hop": 2, "migration_barrier_eV": {"r²SCAN": 0.53, "HSE06": 0.53, "DD-PBE0": 0.53, "PBEsol": 0.51}}}], "at_the_boundary": [{"defect": "H as an interstitial", "searched": {"PET-MAD": {"starts": 188, "forms": 33, "paths": 132}, "r²SCAN": {"forms": 20, "paths": 14, "further_tops_looked_at": 10}}, "forms": [{"form": "A", "H": {"height_A": 3.44, "neighbours_A": {"O": [0.97]}, "next_atom_beyond_those_A": 2.12, "Voronoi_volume_A3": 9.0, "Bader_charge_e": 0.57}, "levels": {"r²SCAN": {"highest_filled": {"eV": 0.08, "share_near_the_defect": 0.0}, "lowest_empty": {"eV": 4.7, "share_near_the_defect": 0.22}}, "HSE06": {"highest_filled": {"eV": 0.08, "share_near_the_defect": 0.0}, "lowest_empty": {"eV": 5.81, "share_near_the_defect": 0.22}}}, "over_the_lowest_form_eV": {"r²SCAN": 0.0}}, {"form": "B", "H": {"height_A": 4.0, "neighbours_A": {"O": [0.97]}, "next_atom_beyond_those_A": 2.01, "Voronoi_volume_A3": 8.6, "Bader_charge_e": 0.58}, "levels": {"r²SCAN": {"highest_filled": {"eV": 0.07, "share_near_the_defect": 0.0}, "lowest_empty": {"eV": 4.68, "share_near_the_defect": 0.25}}}, "over_the_lowest_form_eV": {"r²SCAN": 0.08}}, {"form": "C", "H": {"height_A": 3.91, "neighbours_A": {"O": [0.98]}, "next_atom_beyond_those_A": 1.73, "Voronoi_volume_A3": 8.4, "Bader_charge_e": 0.59}, "levels": {"r²SCAN": {"highest_filled": {"eV": 0.06, "share_near_the_defect": 0.0}, "lowest_empty": {"eV": 4.75, "share_near_the_defect": 0.17}}}, "over_the_lowest_form_eV": {"r²SCAN": 0.1}}, {"form": "D", "H": {"height_A": 1.34, "neighbours_A": {"O": [0.98]}, "next_atom_beyond_those_A": 1.99, "Voronoi_volume_A3": 8.0, "Bader_charge_e": 0.59}, "levels": {"r²SCAN": {"highest_filled": {"eV": 0.1, "share_near_the_defect": 0.0}, "lowest_empty": {"eV": 4.8, "share_near_the_defect": 0.1}}}, "over_the_lowest_form_eV": {"r²SCAN": 0.2}}, {"form": "E", "H": {"height_A": 0.2, "neighbours_A": {"O": [0.98]}, "next_atom_beyond_those_A": 1.74, "Voronoi_volume_A3": 8.3, "Bader_charge_e": 0.57}, "levels": {"r²SCAN": {"highest_filled": {"eV": 0.08, "share_near_the_defect": 0.0}, "lowest_empty": {"eV": 4.81, "share_near_the_defect": 0.03}}}, "over_the_lowest_form_eV": {"r²SCAN": 0.27}}, {"form": "F", "H": {"height_A": 0.26, "neighbours_A": {"O": [0.98]}, "next_atom_beyond_those_A": 2.05, "Voronoi_volume_A3": 8.3, "Bader_charge_e": 0.58}, "levels": {"r²SCAN": {"highest_filled": {"eV": 0.06, "share_near_the_defect": 0.0}, "lowest_empty": {"eV": 4.79, "share_near_the_defect": 0.08}}}, "over_the_lowest_form_eV": {"r²SCAN": 0.28}}, {"form": "G", "H": {"height_A": 3.07, "neighbours_A": {"O": [0.98]}, "next_atom_beyond_those_A": 1.89, "Voronoi_volume_A3": 8.6, "Bader_charge_e": 0.59}, "levels": {"r²SCAN": {"highest_filled": {"eV": 0.04, "share_near_the_defect": 0.0}, "lowest_empty": {"eV": 4.77, "share_near_the_defect": 0.25}}}, "over_the_lowest_form_eV": {"r²SCAN": 0.35}}, {"form": "H", "H": {"height_A": 0.99, "neighbours_A": {"O": [0.97]}, "next_atom_beyond_those_A": 2.11, "Voronoi_volume_A3": 8.7, "Bader_charge_e": 0.58}, "levels": {"r²SCAN": {"highest_filled": {"eV": 0.03, "share_near_the_defect": 0.0}, "lowest_empty": {"eV": 4.78, "share_near_the_defect": 0.12}}}, "over_the_lowest_form_eV": {"r²SCAN": 0.43}}, {"form": "I", "H": {"height_A": 0.69, "neighbours_A": {"O": [0.97]}, "next_atom_beyond_those_A": 2.08, "Voronoi_volume_A3": 8.1, "Bader_charge_e": 0.58}, "levels": {"r²SCAN": {"highest_filled": {"eV": 0.08, "share_near_the_defect": 0.0}, "lowest_empty": {"eV": 4.72, "share_near_the_defect": 0.06}}}, "over_the_lowest_form_eV": {"r²SCAN": 0.46}}], "main_hops": [{"hop": 1, "between_forms": ["A", "C"], "atoms_that_move_A": [["H", 2.51]], "H_at_the_top": {"height_A": 3.85, "neighbours_A": {"O": [0.98]}, "next_atom_beyond_those_A": 1.92, "Voronoi_volume_A3": 7.7, "Bader_charge_e": 0.59}, "levels": {"r²SCAN": {"highest_filled": {"eV": 0.07, "share_near_the_defect": 0.0}, "lowest_empty": {"eV": 4.7, "share_near_the_defect": 0.26}}}, "top_over_its_two_ends_eV": {"r²SCAN": [0.46, 0.36]}, "top_over_the_lowest_form_eV": {"r²SCAN": 0.46}}, {"hop": 2, "between_forms": ["D", "E"], "atoms_that_move_A": [["H", 1.65]], "H_at_the_top": {"height_A": 0.31, "neighbours_A": {"O": [1.15, 1.28]}, "next_atom_beyond_those_A": 2.12, "Voronoi_volume_A3": 7.5, "Bader_charge_e": 0.58}, "levels": {"r²SCAN": {"highest_filled": {"eV": 0.1, "share_near_the_defect": 0.0}, "lowest_empty": {"eV": 4.8, "share_near_the_defect": 0.07}}}, "top_over_its_two_ends_eV": {"r²SCAN": [0.31, 0.23]}, "top_over_the_lowest_form_eV": {"r²SCAN": 0.51}}, {"hop": 3, "between_forms": ["G", "A"], "atoms_that_move_A": [["H", 1.2]], "H_at_the_top": {"height_A": 3.2, "neighbours_A": {"O": [1.2, 1.26]}, "next_atom_beyond_those_A": 2.13, "Voronoi_volume_A3": 7.9, "Bader_charge_e": 0.6}, "levels": {"r²SCAN": {"highest_filled": {"eV": 0.05, "share_near_the_defect": 0.0}, "lowest_empty": {"eV": 4.79, "share_near_the_defect": 0.23}}}, "top_over_its_two_ends_eV": {"r²SCAN": [0.23, 0.58]}, "top_over_the_lowest_form_eV": {"r²SCAN": 0.58}}, {"hop": 4, "between_forms": ["G", "H"], "atoms_that_move_A": [["H", 2.32]], "H_at_the_top": {"height_A": 1.43, "neighbours_A": {"O": [0.99]}, "next_atom_beyond_those_A": 1.74, "Voronoi_volume_A3": 8.5, "Bader_charge_e": 0.58}, "levels": {"r²SCAN": {"highest_filled": {"eV": 0.08, "share_near_the_defect": 0.0}, "lowest_empty": {"eV": 4.74, "share_near_the_defect": 0.22}}}, "top_over_its_two_ends_eV": {"r²SCAN": [0.3, 0.23]}, "top_over_the_lowest_form_eV": {"r²SCAN": 0.65}}, {"hop": 5, "between_forms": ["A", "C"], "atoms_that_move_A": [["H", 3.07]], "H_at_the_top": {"height_A": 3.97, "neighbours_A": {"O": [0.98]}, "next_atom_beyond_those_A": 1.93, "Voronoi_volume_A3": 7.3, "Bader_charge_e": 0.59}, "levels": {"r²SCAN": {"highest_filled": {"eV": 0.05, "share_near_the_defect": 0.0}, "lowest_empty": {"eV": 4.73, "share_near_the_defect": 0.25}}, "HSE06": {"highest_filled": {"eV": 0.06, "share_near_the_defect": 0.0}, "lowest_empty": {"eV": 5.85, "share_near_the_defect": 0.25}}}, "top_over_its_two_ends_eV": {"r²SCAN": [0.67, 0.56]}, "top_over_the_lowest_form_eV": {"r²SCAN": 0.67}}, {"hop": 6, "between_forms": ["I", "F"], "atoms_that_move_A": [["H", 0.82]], "H_at_the_top": {"height_A": 0.81, "neighbours_A": {"O": [1.22, 1.26]}, "next_atom_beyond_those_A": 2.1, "Voronoi_volume_A3": 7.5, "Bader_charge_e": 0.59}, "levels": {"r²SCAN": {"highest_filled": {"eV": 0.05, "share_near_the_defect": 0.0}, "lowest_empty": {"eV": 4.79, "share_near_the_defect": 0.13}}, "HSE06": {"highest_filled": {"eV": 0.06, "share_near_the_defect": 0.0}, "lowest_empty": {"eV": 5.91, "share_near_the_defect": 0.12}}}, "top_over_its_two_ends_eV": {"r²SCAN": [0.28, 0.46]}, "top_over_the_lowest_form_eV": {"r²SCAN": 0.73}}], "lowest_route_along_[001]": {"hops_in_a_repeat": 2, "repeat_A": {"[001]": 5.3, "normal to [001]": 0.0}, "highest_hop": 5, "migration_barrier_eV": {"r²SCAN": 0.67, "HSE06": 0.68, "DD-PBE0": 0.67, "PBEsol": 0.55}}, "lowest_route_along_the_normal_to_[001]": {"hops_in_a_repeat": 18, "repeat_A": {"[001]": 0.84, "normal to [001]": 7.23}, "highest_hop": 6, "migration_barrier_eV": {"r²SCAN": 0.73, "HSE06": 0.78, "DD-PBE0": 0.78, "PBEsol": 0.55}}}], "result": {"in the perfect crystal": {"migration_barrier_eV": {"r²SCAN": 0.53, "HSE06": 0.53, "DD-PBE0": 0.53, "PBEsol": 0.51}}, "along [001]": {"migration_barrier_eV": {"r²SCAN": 0.67, "HSE06": 0.68, "DD-PBE0": 0.67, "PBEsol": 0.55}}, "along the normal to [001]": {"migration_barrier_eV": {"r²SCAN": 0.73, "HSE06": 0.78, "DD-PBE0": 0.78, "PBEsol": 0.55}}, "easiest_direction_less_the_perfect_crystal_eV": {"r²SCAN": 0.14, "HSE06": 0.15, "DD-PBE0": 0.14, "PBEsol": 0.04}, "agreement": "In r²SCAN, HSE06 and DD-PBE0 the migration barrier is higher along the boundary. In PBEsol the difference is within 0.05 eV of zero. They span 0.11 eV, or 73% of the largest. A charged cell gives no segregation energy, so this doesn't say whether the boundary carries more or less than the crystal. A barrier can be higher only because the defect is bound.", "log10_rates": {"about": "The common logarithm of (kT/h) exp(−E/kT), per second, with that migration barrier as E. The prefactor is assumed, and entropies and correlation are left out, so it may be off by a few powers of ten. It's for a defect that is already there.", "at_400_C": {"easiest direction": {"r²SCAN": 8.1, "HSE06": 8.1, "DD-PBE0": 8.1, "PBEsol": 9.0, "spread": 0.9}, "perfect crystal": {"r²SCAN": 9.2, "HSE06": 9.2, "DD-PBE0": 9.2, "PBEsol": 9.3, "spread": 0.1}}, "at_1000_C": {"easiest direction": {"r²SCAN": 10.8, "HSE06": 10.7, "DD-PBE0": 10.8, "PBEsol": 11.2, "spread": 0.5}, "perfect crystal": {"r²SCAN": 11.3, "HSE06": 11.3, "DD-PBE0": 11.3, "PBEsol": 11.4, "spread": 0.1}}}}, "structures": {"of": "H as an interstitial, at the boundary, relaxed in r²SCAN", "cell_A": [[9.7484, 7.2311, 0.0], [-6.1364, 7.2311, 0.0], [0.0, 0.0, 32.7046]], "boundary_at_z_A": 16.35, "symbols": "O Hf O O O Hf O O Hf O O O Hf O O Hf O O O Hf O O Hf O O O Hf O O Hf O O O Hf O O Hf O O O Hf O Hf O O Hf Hf O O O O O O Hf Hf O O Hf Hf O O O O O O Hf Hf O O Hf Hf O O O O O O Hf Hf O O Hf O Hf O O O Hf O O Hf O O O Hf O Hf O O Hf Hf O O O O O O Hf Hf O O Hf Hf O O O O O O Hf Hf O O Hf Hf O O O O O O Hf Hf O O Hf Hf O O Hf Hf O O O O O O Hf Hf O O Hf Hf O O O O O O Hf Hf O O Hf Hf O O O O O O Hf Hf O O Hf O Hf O O O Hf O O Hf O O O Hf O Hf O O Hf Hf O O O O O O Hf Hf O O Hf Hf O O O O O O Hf Hf O O Hf Hf O O O O O O Hf Hf O O Hf Hf O O Hf Hf O O O O O O Hf Hf O O Hf Hf O O O O O O Hf Hf O O Hf Hf O O O O O O Hf Hf O O Hf O Hf O O O Hf O O Hf O O O Hf O Hf O O Hf Hf O O O O O O Hf Hf O O Hf Hf O O O O O O Hf Hf O O Hf Hf O O O O O O Hf Hf O O Hf H", "lowest_form_A": [[3.87, 0.85, 0.01], [1.39, 6.67, 0.08], [1.18, 1.12, 0.36], [-0.11, 6.23, 1.72], [2.53, 6.29, 1.74], [4.88, 0.76, 1.82], [2.33, 3.21, 1.88], [1.91, 6.83, 30.82], [4.46, 4.38, 30.88], [2.95, 2.68, 30.96], [0.32, 2.62, 30.99], [0.76, 4.74, 32.35], [1.81, 3.05, 32.62], [3.45, 4.46, 32.7], [3.03, 8.08, 0.01], [0.55, 13.9, 0.08], [0.34, 8.35, 0.36], [-0.95, 13.46, 1.72], [1.69, 13.52, 1.74], [4.03, 8.0, 1.82], [1.49, 10.44, 1.88], [1.07, 14.06, 30.82], [3.61, 11.61, 30.88], [2.11, 9.91, 30.96], [-0.53, 9.85, 30.99], [-0.08, 11.97, 32.35], [0.97, 10.28, 32.62], [2.61, 11.69, 32.7], [8.32, 8.08, 0.01], [5.84, 13.9, 0.08], [5.64, 8.35, 0.36], [4.35, 13.46, 1.72], [6.98, 13.52, 1.74], [9.33, 8.0, 1.82], [6.78, 10.44, 1.88], [6.36, 14.06, 30.82], [8.91, 11.61, 30.88], [7.4, 9.91, 30.96], [4.77, 9.85, 30.99], [5.22, 11.97, 32.35], [6.26, 10.28, 32.62], [7.9, 11.69, 32.7], [3.92, 4.57, 2.05], [-0.28, 2.84, 2.08], [1.18, 1.02, 3.23], [1.32, 6.5, 3.45], [1.29, 3.03, 3.61], [3.86, 0.57, 3.66], [0.08, 4.76, 3.8], [2.74, 4.75, 3.84], [2.56, 2.62, 5.26], [-0.09, 2.57, 5.3], [1.41, 6.87, 5.45], [4.0, 4.34, 5.51], [3.94, 0.9, 5.68], [4.05, 6.35, 5.94], [0.42, 4.59, 6.76], [1.35, 2.8, 7.03], [0.45, 6.59, 7.22], [3.07, 4.04, 7.3], [0.08, 1.13, 7.43], [2.73, 1.08, 7.47], [1.72, 6.16, 8.88], [4.37, 6.11, 8.93], [1.38, 3.21, 9.04], [4.0, 0.65, 9.12], [3.1, 4.44, 9.31], [4.03, 2.65, 9.59], [0.4, 0.89, 10.41], [0.5, 6.34, 10.66], [0.45, 2.9, 10.83], [3.04, 0.37, 10.9], [4.54, 4.67, 11.06], [1.89, 4.62, 11.08], [1.71, 2.49, 12.51], [4.38, 2.47, 12.55], [0.58, 6.68, 12.7], [3.16, 4.21, 12.72], [3.12, 0.74, 12.89], [3.27, 6.22, 13.13], [4.74, 4.4, 14.26], [0.52, 2.68, 14.29], [2.1, 4.05, 14.46], [-0.42, 6.47, 14.52], [1.92, 0.95, 14.62], [4.56, 1.01, 14.64], [3.28, 6.13, 16.01], [3.07, 0.55, 16.26], [0.61, 6.37, 16.34], [0.96, 2.82, 16.35], [2.58, 4.23, 16.41], [3.63, 2.52, 16.68], [4.1, 4.63, 18.04], [1.47, 4.57, 18.11], [-0.02, 2.86, 18.17], [2.53, 0.44, 18.23], [0.1, 6.29, 18.39], [5.14, 0.79, 18.39], [3.7, 2.62, 19.59], [2.69, 4.34, 19.81], [3.58, 0.6, 19.96], [1.01, 3.03, 20.0], [3.98, 6.06, 20.14], [1.3, 6.11, 20.19], [2.32, 1.0, 21.62], [4.97, 1.06, 21.67], [2.6, 4.0, 21.81], [0.03, 6.5, 21.87], [0.92, 2.72, 22.03], [-0.04, 4.5, 22.28], [3.62, 6.25, 23.11], [3.51, 0.81, 23.4], [3.57, 4.25, 23.59], [0.96, 6.82, 23.65], [4.8, 2.49, 23.8], [2.15, 2.53, 23.82], [2.3, 4.69, 25.22], [-0.34, 4.74, 25.26], [3.49, 0.42, 25.4], [0.87, 2.97, 25.48], [0.92, 6.41, 25.67], [0.84, 0.96, 25.93], [4.47, 2.73, 26.77], [3.52, 4.51, 27.03], [4.42, 0.71, 27.2], [1.83, 3.25, 27.25], [-0.51, 6.18, 27.4], [2.13, 6.23, 27.43], [3.16, 1.13, 28.86], [0.5, 1.15, 28.89], [3.44, 4.18, 29.05], [0.87, 6.65, 29.1], [1.74, 2.88, 29.26], [0.76, 4.64, 29.47], [-0.71, 6.46, 30.62], [4.34, 0.95, 30.67], [3.08, 11.8, 2.05], [-1.13, 10.07, 2.08], [0.34, 8.25, 3.23], [0.48, 13.73, 3.45], [0.45, 10.26, 3.61], [3.02, 7.8, 3.66], [-0.77, 12.0, 3.8], [1.9, 11.98, 3.84], [1.72, 9.85, 5.26], [-0.93, 9.8, 5.3], [0.57, 14.1, 5.45], [3.16, 11.57, 5.51], [3.1, 8.13, 5.68], [3.21, 13.58, 5.94], [-0.42, 11.82, 6.76], [0.51, 10.03, 7.03], [-0.39, 13.82, 7.22], [2.23, 11.27, 7.3], [-0.76, 8.36, 7.43], [1.88, 8.32, 7.47], [0.88, 13.39, 8.88], [3.53, 13.34, 8.93], [0.54, 10.44, 9.04], [3.16, 7.88, 9.12], [2.26, 11.67, 9.31], [3.19, 9.88, 9.6], [-0.44, 8.12, 10.41], [-0.34, 13.57, 10.66], [-0.39, 10.13, 10.82], [2.2, 7.6, 10.9], [3.7, 11.9, 11.06], [1.05, 11.85, 11.09], [0.87, 9.72, 12.5], [3.53, 9.7, 12.56], [-0.26, 13.91, 12.7], [2.32, 11.44, 12.73], [2.28, 7.97, 12.89], [2.42, 13.45, 13.13], [3.9, 11.64, 14.26], [-0.32, 9.9, 14.26], [1.28, 11.25, 14.47], [-1.26, 13.7, 14.52], [1.08, 8.18, 14.62], [3.71, 8.24, 14.65], [2.45, 13.34, 16.02], [2.22, 7.81, 16.27], [-0.22, 13.55, 16.34], [0.12, 10.02, 16.32], [1.76, 11.43, 16.43], [2.81, 9.76, 16.72], [3.28, 11.86, 18.09], [0.63, 11.72, 18.15], [-0.95, 10.09, 18.04], [1.67, 7.68, 18.26], [-0.73, 13.51, 18.38], [4.3, 8.0, 18.42], [2.81, 9.82, 19.6], [1.92, 11.64, 19.82], [2.79, 7.78, 19.97], [0.2, 10.1, 19.98], [3.12, 13.33, 20.16], [0.46, 13.3, 20.19], [1.48, 8.24, 21.6], [4.14, 8.25, 21.64], [1.74, 11.21, 21.8], [-0.79, 13.72, 21.87], [0.08, 9.92, 22.17], [-0.88, 11.69, 22.24], [2.77, 13.49, 23.11], [2.69, 8.03, 23.39], [2.74, 11.49, 23.58], [0.13, 14.02, 23.65], [3.94, 9.72, 23.76], [1.3, 9.76, 23.85], [1.47, 11.92, 25.23], [-1.18, 11.97, 25.27], [2.65, 7.64, 25.39], [0.03, 10.21, 25.52], [0.09, 13.64, 25.68], [-0.0, 8.2, 25.94], [3.63, 9.96, 26.75], [2.69, 11.74, 27.03], [3.58, 7.95, 27.19], [1.0, 10.48, 27.26], [-1.35, 13.41, 27.4], [1.3, 13.46, 27.44], [2.32, 8.36, 28.86], [-0.34, 8.38, 28.9], [2.6, 11.41, 29.05], [0.03, 13.88, 29.1], [0.9, 10.11, 29.26], [-0.08, 11.87, 29.47], [-1.55, 13.69, 30.62], [3.5, 8.18, 30.67], [8.38, 11.8, 2.05], [4.17, 10.07, 2.08], [5.64, 8.25, 3.23], [5.78, 13.73, 3.45], [5.74, 10.26, 3.61], [8.31, 7.8, 3.66], [4.53, 12.0, 3.8], [7.19, 11.98, 3.84], [7.01, 9.85, 5.27], [4.36, 9.8, 5.3], [5.86, 14.1, 5.45], [8.45, 11.57, 5.51], [8.4, 8.13, 5.68], [8.5, 13.58, 5.94], [4.87, 11.82, 6.76], [5.8, 10.03, 7.03], [4.91, 13.82, 7.22], [7.52, 11.27, 7.31], [4.53, 8.36, 7.43], [7.18, 8.31, 7.47], [6.18, 13.39, 8.88], [8.82, 13.34, 8.93], [5.83, 10.44, 9.05], [8.45, 7.88, 9.12], [7.55, 11.67, 9.31], [8.48, 9.88, 9.6], [4.85, 8.12, 10.41], [4.96, 13.57, 10.66], [4.91, 10.13, 10.83], [7.49, 7.6, 10.9], [8.99, 11.9, 11.06], [6.34, 11.85, 11.09], [6.16, 9.71, 12.51], [8.83, 9.7, 12.56], [5.04, 13.91, 12.7], [7.61, 11.44, 12.73], [7.57, 7.97, 12.9], [7.72, 13.45, 13.13], [9.19, 11.63, 14.26], [4.98, 9.91, 14.3], [6.58, 11.25, 14.47], [4.03, 13.7, 14.51], [6.37, 8.16, 14.63], [9.01, 8.24, 14.65], [7.74, 13.34, 16.01], [7.53, 7.79, 16.27], [5.05, 13.61, 16.34], [5.42, 10.02, 16.36], [7.08, 11.41, 16.43], [8.11, 9.72, 16.73], [8.57, 11.86, 18.08], [5.94, 11.79, 18.1], [4.43, 10.09, 18.17], [6.99, 7.63, 18.24], [4.57, 13.53, 18.38], [9.6, 8.01, 18.42], [8.13, 9.84, 19.6], [7.15, 11.59, 19.8], [8.03, 7.84, 19.96], [5.45, 10.28, 20.0], [8.41, 13.34, 20.14], [5.74, 13.34, 20.18], [6.77, 8.22, 21.61], [9.42, 8.28, 21.65], [7.05, 11.23, 21.8], [4.49, 13.75, 21.87], [5.38, 9.95, 22.03], [4.41, 11.73, 22.27], [8.06, 13.49, 23.11], [7.97, 8.05, 23.39], [8.02, 11.48, 23.58], [5.42, 14.04, 23.66], [9.24, 9.72, 23.77], [6.59, 9.76, 23.81], [6.76, 11.92, 25.23], [4.11, 11.97, 25.26], [7.94, 7.65, 25.4], [5.33, 10.2, 25.48], [5.38, 13.64, 25.68], [5.29, 8.19, 25.93], [8.92, 9.96, 26.75], [7.98, 11.74, 27.03], [8.87, 7.95, 27.19], [6.28, 10.48, 27.24], [3.94, 13.41, 27.4], [6.59, 13.46, 27.44], [7.62, 8.36, 28.86], [4.95, 8.38, 28.89], [7.89, 11.41, 29.04], [5.32, 13.88, 29.1], [6.2, 10.11, 29.26], [5.22, 11.87, 29.47], [3.75, 13.69, 30.62], [8.79, 8.18, 30.67], [0.75, 9.33, 19.79]], "top_of_the_easiest_route_A": [[3.87, 0.85, 0.01], [1.39, 6.67, 0.08], [1.18, 1.12, 0.36], [-0.11, 6.23, 1.72], [2.53, 6.29, 1.74], [4.88, 0.76, 1.82], [2.33, 3.21, 1.88], [1.91, 6.83, 30.82], [4.46, 4.38, 30.88], [2.95, 2.68, 30.96], [0.32, 2.62, 30.99], [0.76, 4.74, 32.35], [1.81, 3.05, 32.62], [3.45, 4.46, 32.7], [3.03, 8.08, 0.01], [0.55, 13.9, 0.08], [0.34, 8.35, 0.36], [-0.95, 13.46, 1.72], [1.69, 13.52, 1.74], [4.03, 8.0, 1.82], [1.49, 10.44, 1.88], [1.07, 14.06, 30.82], [3.61, 11.61, 30.88], [2.11, 9.91, 30.96], [-0.53, 9.85, 30.99], [-0.08, 11.97, 32.35], [0.97, 10.28, 32.62], [2.61, 11.69, 32.7], [8.32, 8.08, 0.01], [5.84, 13.9, 0.08], [5.64, 8.35, 0.36], [4.35, 13.46, 1.72], [6.98, 13.52, 1.74], [9.33, 8.0, 1.82], [6.78, 10.44, 1.88], [6.36, 14.06, 30.82], [8.91, 11.61, 30.88], [7.4, 9.91, 30.96], [4.77, 9.85, 30.99], [5.22, 11.97, 32.35], [6.26, 10.28, 32.62], [7.9, 11.69, 32.7], [3.92, 4.56, 2.05], [-0.29, 2.84, 2.08], [1.18, 1.02, 3.24], [1.32, 6.5, 3.45], [1.29, 3.03, 3.61], [3.86, 0.56, 3.66], [0.08, 4.76, 3.81], [2.74, 4.75, 3.84], [2.56, 2.62, 5.27], [-0.09, 2.57, 5.3], [1.41, 6.86, 5.46], [4.0, 4.33, 5.52], [3.94, 0.89, 5.68], [4.05, 6.34, 5.95], [0.42, 4.58, 6.77], [1.35, 2.79, 7.03], [0.45, 6.59, 7.23], [3.07, 4.03, 7.31], [0.08, 1.12, 7.44], [2.72, 1.08, 7.48], [1.72, 6.15, 8.89], [4.37, 6.1, 8.93], [1.38, 3.2, 9.05], [3.99, 0.64, 9.12], [3.1, 4.43, 9.32], [4.03, 2.65, 9.6], [0.39, 0.88, 10.42], [0.5, 6.33, 10.67], [0.45, 2.89, 10.83], [3.03, 0.37, 10.9], [4.54, 4.66, 11.06], [1.89, 4.61, 11.09], [1.7, 2.48, 12.52], [4.37, 2.47, 12.57], [0.59, 6.65, 12.7], [3.15, 4.2, 12.73], [3.13, 0.72, 12.89], [3.27, 6.21, 13.13], [4.71, 4.38, 14.32], [0.53, 2.66, 14.31], [2.1, 4.04, 14.47], [-0.43, 6.46, 14.52], [1.92, 0.93, 14.61], [4.56, 1.0, 14.64], [3.27, 6.12, 16.02], [3.06, 0.57, 16.26], [0.57, 6.4, 16.35], [1.04, 2.74, 16.36], [2.67, 4.17, 16.41], [3.72, 2.48, 16.7], [4.16, 4.6, 18.06], [1.52, 4.54, 18.08], [0.02, 2.86, 18.16], [2.56, 0.4, 18.23], [0.12, 6.28, 18.39], [5.19, 0.77, 18.45], [3.72, 2.57, 19.59], [2.72, 4.28, 19.8], [3.6, 0.57, 19.97], [1.03, 3.02, 20.0], [4.0, 6.0, 20.16], [1.32, 6.06, 20.2], [2.33, 0.99, 21.62], [4.98, 1.05, 21.65], [2.63, 3.97, 21.8], [0.03, 6.51, 21.87], [0.93, 2.72, 22.04], [-0.02, 4.5, 22.28], [3.61, 6.27, 23.1], [3.52, 0.82, 23.4], [3.57, 4.26, 23.59], [0.96, 6.83, 23.64], [4.79, 2.5, 23.78], [2.14, 2.54, 23.82], [2.31, 4.7, 25.23], [-0.34, 4.74, 25.26], [3.49, 0.42, 25.4], [0.87, 2.98, 25.48], [0.93, 6.41, 25.67], [0.84, 0.97, 25.94], [4.47, 2.73, 26.75], [3.52, 4.51, 27.03], [4.42, 0.72, 27.19], [1.83, 3.25, 27.25], [-0.51, 6.19, 27.4], [2.14, 6.24, 27.43], [3.16, 1.13, 28.86], [0.5, 1.15, 28.9], [3.44, 4.18, 29.04], [0.87, 6.65, 29.09], [1.74, 2.88, 29.25], [0.76, 4.64, 29.47], [-0.71, 6.46, 30.62], [4.34, 0.95, 30.66], [3.08, 11.8, 2.05], [-1.13, 10.07, 2.08], [0.34, 8.25, 3.23], [0.48, 13.73, 3.45], [0.45, 10.26, 3.61], [3.02, 7.8, 3.66], [-0.77, 12.0, 3.81], [1.9, 11.98, 3.84], [1.71, 9.85, 5.27], [-0.93, 9.8, 5.3], [0.57, 14.09, 5.46], [3.15, 11.56, 5.52], [3.1, 8.12, 5.68], [3.21, 13.58, 5.95], [-0.42, 11.81, 6.77], [0.5, 10.02, 7.03], [-0.39, 13.82, 7.23], [2.22, 11.26, 7.31], [-0.76, 8.35, 7.44], [1.88, 8.31, 7.48], [0.88, 13.38, 8.89], [3.53, 13.33, 8.93], [0.54, 10.43, 9.05], [3.15, 7.87, 9.12], [2.25, 11.66, 9.32], [3.18, 9.88, 9.6], [-0.45, 8.11, 10.43], [-0.34, 13.56, 10.67], [-0.39, 10.12, 10.83], [2.19, 7.6, 10.9], [3.7, 11.89, 11.07], [1.05, 11.84, 11.09], [0.86, 9.72, 12.52], [3.53, 9.7, 12.57], [-0.25, 13.89, 12.71], [2.31, 11.42, 12.74], [2.28, 7.96, 12.89], [2.42, 13.43, 13.14], [3.86, 11.6, 14.33], [-0.32, 9.9, 14.31], [1.26, 11.27, 14.48], [-1.27, 13.7, 14.52], [1.08, 8.17, 14.61], [3.71, 8.23, 14.65], [2.43, 13.34, 16.05], [2.21, 7.79, 16.27], [-0.27, 13.65, 16.34], [0.2, 9.98, 16.38], [1.83, 11.39, 16.42], [2.87, 9.71, 16.76], [3.31, 11.8, 18.15], [0.68, 11.82, 18.07], [-0.82, 10.07, 18.17], [1.74, 7.61, 18.25], [-0.72, 13.52, 18.36], [4.32, 8.01, 18.5], [2.76, 9.8, 19.72], [1.84, 11.76, 19.8], [2.79, 7.63, 19.98], [0.2, 10.31, 20.01], [3.12, 13.37, 20.15], [0.46, 13.34, 20.19], [1.5, 8.24, 21.57], [4.14, 8.25, 21.63], [1.77, 11.24, 21.78], [-0.79, 13.74, 21.9], [0.07, 9.97, 22.05], [-0.86, 11.74, 22.3], [2.78, 13.5, 23.11], [2.68, 8.06, 23.39], [2.74, 11.5, 23.58], [0.13, 14.05, 23.66], [3.95, 9.72, 23.75], [1.3, 9.77, 23.8], [1.47, 11.92, 25.22], [-1.18, 11.97, 25.27], [2.65, 7.65, 25.39], [0.04, 10.21, 25.48], [0.09, 13.64, 25.68], [-0.0, 8.2, 25.93], [3.63, 9.96, 26.75], [2.68, 11.74, 27.02], [3.58, 7.95, 27.19], [0.99, 10.48, 27.25], [-1.35, 13.42, 27.4], [1.3, 13.46, 27.44], [2.32, 8.36, 28.86], [-0.34, 8.38, 28.89], [2.6, 11.41, 29.04], [0.03, 13.88, 29.1], [0.9, 10.12, 29.25], [-0.08, 11.87, 29.47], [-1.55, 13.69, 30.62], [3.5, 8.18, 30.66], [8.37, 11.8, 2.05], [4.17, 10.07, 2.08], [5.64, 8.25, 3.23], [5.78, 13.73, 3.45], [5.74, 10.26, 3.61], [8.32, 7.8, 3.66], [4.53, 12.0, 3.81], [7.19, 11.98, 3.84], [7.01, 9.85, 5.27], [4.36, 9.8, 5.3], [5.86, 14.09, 5.46], [8.45, 11.56, 5.52], [8.4, 8.12, 5.68], [8.5, 13.58, 5.95], [4.87, 11.81, 6.77], [5.8, 10.02, 7.03], [4.9, 13.82, 7.23], [7.52, 11.26, 7.31], [4.53, 8.35, 7.44], [7.18, 8.31, 7.48], [6.17, 13.38, 8.89], [8.82, 13.34, 8.93], [5.83, 10.43, 9.05], [8.45, 7.87, 9.12], [7.55, 11.66, 9.32], [8.48, 9.88, 9.6], [4.84, 8.11, 10.42], [4.95, 13.56, 10.67], [4.9, 10.12, 10.83], [7.49, 7.6, 10.9], [8.99, 11.89, 11.06], [6.34, 11.84, 11.09], [6.16, 9.71, 12.51], [8.82, 9.7, 12.57], [5.04, 13.88, 12.71], [7.61, 11.43, 12.74], [7.58, 7.95, 12.9], [7.72, 13.44, 13.12], [9.16, 11.61, 14.32], [4.98, 9.89, 14.29], [6.54, 11.27, 14.47], [4.03, 13.69, 14.53], [6.38, 8.18, 14.61], [9.02, 8.22, 14.65], [7.72, 13.35, 16.0], [7.53, 7.81, 16.27], [5.03, 13.62, 16.35], [5.49, 9.97, 16.38], [7.13, 11.42, 16.41], [8.17, 9.73, 16.7], [8.61, 11.86, 18.06], [5.97, 11.78, 18.07], [4.5, 10.07, 18.13], [7.0, 7.66, 18.24], [4.58, 13.53, 18.38], [9.62, 8.02, 18.42], [8.16, 9.86, 19.58], [7.16, 11.59, 19.8], [8.04, 7.88, 19.97], [5.44, 10.28, 19.99], [8.42, 13.31, 20.15], [5.74, 13.32, 20.18], [6.78, 8.24, 21.62], [9.43, 8.29, 21.66], [7.06, 11.22, 21.8], [4.5, 13.75, 21.88], [5.38, 9.96, 22.02], [4.43, 11.74, 22.27], [8.07, 13.5, 23.1], [7.98, 8.06, 23.4], [8.03, 11.49, 23.58], [5.42, 14.05, 23.66], [9.24, 9.73, 23.78], [6.6, 9.77, 23.81], [6.76, 11.93, 25.23], [4.12, 11.97, 25.26], [7.94, 7.65, 25.4], [5.33, 10.2, 25.48], [5.38, 13.64, 25.68], [5.29, 8.2, 25.93], [8.93, 9.96, 26.76], [7.98, 11.74, 27.03], [8.88, 7.95, 27.2], [6.28, 10.48, 27.24], [3.94, 13.42, 27.4], [6.59, 13.46, 27.44], [7.62, 8.36, 28.86], [4.95, 8.38, 28.89], [7.9, 11.41, 29.04], [5.32, 13.88, 29.09], [6.2, 10.12, 29.25], [5.22, 11.87, 29.47], [3.75, 13.69, 30.62], [8.8, 8.18, 30.66], [2.0, 9.63, 20.32]]}, "run_times": ["search for forms and paths on the learned potential PET-MAD (325 atoms): 11,152 s on 16 vCPUs (AMD EPYC).", "r²SCAN relaxations of forms, paths and saddles in the DFT code, 62 runs (325 atoms): 15 to 208 s each on one H100.", "search for forms and paths on the learned potential PET-MAD, 12 runs (241 to 325 atoms): 2 to 3,423 s each on 8 vCPUs (AMD EPYC, Intel Xeon).", "r²SCAN single point, with a search for lower electronic states, in the DFT code, 20 runs (240 to 325 atoms): 26 to 56 s each on one H100.", "HSE06 stresses of the perfect crystal, for its lattice, in the DFT code (12 atoms): 42 s on 16 vCPUs (AMD EPYC).", "HSE06 single point, with a search for lower electronic states, in the DFT code, 5 runs (241 to 325 atoms): 80 to 154 s each on one H100.", "r²SCAN electronic permittivity of the perfect crystal (12 atoms): 29 s on 16 vCPUs (AMD EPYC).", "DD-PBE0 stresses of the perfect crystal, for its lattice, in the DFT code (12 atoms): 34 s on 16 vCPUs (AMD EPYC).", "DD-PBE0 single point, with a search for lower electronic states, in the DFT code, 5 runs (241 to 325 atoms): 93 to 187 s each on one H100.", "PBEsol stresses of the perfect crystal, for its lattice, in the DFT code (12 atoms): 10 s on 16 vCPUs (AMD EPYC).", "PBEsol single point, with a search for lower electronic states, in the DFT code, 5 runs (241 to 325 atoms): 18 to 30 s each on one H100.", "r²SCAN single point, with a search for lower electronic states, in the DFT code (324 atoms): 47 s on one H200.", "HSE06 single point, with a search for lower electronic states, in the DFT code, 2 runs (240 to 324 atoms): 86 to 142 s each on one H200.", "DD-PBE0 single point, with a search for lower electronic states, in the DFT code, 2 runs (240 to 324 atoms): 99 to 173 s each on one H200.", "PBEsol single point, with a search for lower electronic states, in the DFT code, 2 runs (240 to 324 atoms): 21 to 27 s each on one H200.", "r²SCAN band edges of the perfect crystal (12 atoms): 5 s on 16 vCPUs (AMD EPYC).", "HSE06 band edges of the perfect crystal (12 atoms): 14 s on 16 vCPUs (AMD EPYC).", "DD-PBE0 band edges of the perfect crystal (12 atoms): 16 s on 16 vCPUs (AMD EPYC).", "PBEsol band edges of the perfect crystal (12 atoms): 4 s on 16 vCPUs (AMD EPYC).", "r²SCAN relaxations of forms, paths and saddles in the DFT code, 34 runs (241 atoms): 134 to 5,924 s each on 16 vCPUs (AMD EPYC 9755, Intel Xeon 6975P-C, Intel Xeon Platinum 8375C, Intel Xeon Platinum 8488C)."]}